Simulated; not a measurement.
{"formula": "C12H18", "space_group": "P-1", "property": "effective masses", "method": {"name": "r²SCAN+rVV10 without spin–orbit coupling or phonons, as the bare bands' conductivity masses, averaged over each edge's carriers at 300 K", "program": "The DFT code and BoltzTraP2 26.3.1", "known_error": "We have no test on crystals of molecules, whose masses depend strongly on the functional, and whose real carriers often hop as small polarons."}, "notes": ["A carrier's mass is the harmonic mean over directions.", "The distance to the next band is the least at one k-point, among the states within 0.1 eV of the edge.", "Coordinates of k are in the reciprocal axes of the conventional cell.", "The remaining notes are on the crystal's structure and ground state.", "In a crystal of molecules, the gap in r²SCAN+rVV10 was typically 35 to 45% narrower than by G₀W₀ in our tests."], "values": {"electron_mass_mₑ": 2.1, "electron_masses_by_direction_mₑ": {"at 20° from [1−10]": 1.5, "at 28° from the normal to the bc plane": 2.4, "at 16° from [10−1]": 3.3}, "electron_density_of_states_mass_mₑ": 3.9, "effective_density_of_conduction_states_at_300_K_per_cm3": 1.9e+20, "conduction_bottom_at": "zone-boundary point k = (0, 0.5, −0.5)", "distance_to_the_next_conduction_band_eV": 0.1, "hole_mass_mₑ": 1.9, "hole_masses_by_direction_mₑ": {"at 4° from b": 0.74, "at 14° from the normal to the bc plane": 4.8, "normal to the ab plane": 21}, "hole_density_of_states_mass_mₑ": 3.3, "effective_density_of_valence_states_at_300_K_per_cm3": 1.5e+20, "valence_top_at": "Γ", "distance_to_the_next_valence_band_eV": 0.39}, "structure": {"cell": {"a": 5.17, "b": 5.977, "c": 7.946, "alpha": 104.52, "beta": 100.06, "gamma": 101.01}, "sites": [["C", "2i", 0.0669, 0.118, 0.1841], ["C", "2i", 0.1201, 0.8156, 0.9326], ["C", "2i", 0.1518, 0.2557, 0.3798], ["C", "2i", 0.1816, 0.9296, 0.117], ["C", "2i", 0.2626, 0.6276, 0.8615], ["C", "2i", 0.3672, 0.8451, 0.242], ["H", "2i", 0.02, 0.1857, 0.4587], ["H", "2i", 0.1474, 0.4418, 0.3992], ["H", "2i", 0.1644, 0.4509, 0.8672], ["H", "2i", 0.271, 0.6114, 0.723], ["H", "2i", 0.3574, 0.2532, 0.4391], ["H", "2i", 0.324, 0.882, 0.3743], ["H", "2i", 0.3441, 0.6532, 0.1922], ["H", "2i", 0.4712, 0.6727, 0.9389], ["H", "2i", 0.4185, 0.0701, 0.7418]], "relaxed_in": "r²SCAN+rVV10", "starting_structure": "a measured one from the Crystallography Open Database"}, "ground_state": {"method": "r²SCAN+rVV10", "program": "dft", "energy_above_hull_meV_per_atom": 66, "magnetic_order": "none"}, "notes_on_the_results": {"notes": ["The remaining notes are on the crystal's structure and ground state.", "Its volume ends 7% smaller than in the measured structure from which it began. The calculation leaves out thermal and zero-point expansion."]}, "run_times": {"this_property": ["r²SCAN+rVV10 single point with band energies, 5 runs (30 atoms, 48 k-points): from 7 s (bands at 122 k-points) to 12 s (bands at 320 k-points) on 16 vCPUs (AMD EPYC), summing to 51 s.", "BoltzTraP2, band interpolation and Boltzmann transport (30 atoms, 4 bands, 650 irreducible k-points): 10 s on 4 vCPUs (AMD EPYC).", "Together these used 14 vCPU-minutes."]}}